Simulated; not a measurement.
{"formula": "BiInO3", "space_group": "Pnma", "property": "point defect", "of": {"defect": "Bi vacancy"}, "method": {"name": "r²SCAN supercell at one k-point, searched from several starting structures in PBEsol, corrected for its size, and set against HSE06's band edges", "program": "VASP 6.6.1, with our DFT code for the band edges and the permittivity, and pydefect 0.10.1 for the correction", "known_error": "This sort of defect wasn't checked systematically, but donors' levels deeper than 0.1 eV were 0.4 eV from measured ones on average, and anion vacancies' 0.6 eV; formation energies were 0.5 eV off for Schottky and Frenkel pairs, nearly all in halides, and a like calculation of neutral oxygen vacancies was 0.8 eV off."}, "notes": ["Charges from +1 to −3 were calculated, in a supercell of 80 atoms whose images lie 11.2 Å apart. There, at one mean-value k-point, away from Γ, VASP relaxed 33 defect structures with PBEsol, and then, with r²SCAN, the best at each charge that the defect held. A relaxation stops, often at its first step in the second functional, once it is predicted to gain under 4 meV more in the first or 8 meV in the second, and that gain is counted. One that runs out of steps may have up to 50 meV left. The size correction (after Kumagai and Oba) uses a static permittivity of 28 to 126 by axis.", "In such a compound of Bi, HSE06's gap may be too wide as well as too narrow, and the levels' depths err with it. The edges' error also passes into the formation energies of charged states, and of those with a shallow or localised carrier.", "The remaining notes are on the crystal's structure and ground state.", "A real form can lie above another if it is made at high pressure or temperature. DFT can also misrank two forms, as r²SCAN puts rutile above anatase, and hcp Co above bcc.", "With spin–orbit coupling a gap in r²SCAN is usually too narrow, so it needn't be nearer the real one than the gap without."], "caution": "Some of these results are doubtful; see the notes after them.", "values": {"host_band_gap_eV": 3.69, "stable_charges": [1, -1, -3], "further_charges_may_be_stable": true, "transition_levels": [{"charges": "+1/-1", "above_valence_band_eV": 0.83, "below_conduction_band_eV": 2.86}, {"charges": "-1/-3", "above_valence_band_eV": 0.93, "below_conduction_band_eV": 2.76}], "formation_energy_with_fermi_level_at_valence_band_top_eV": {"+1": 2.77, "-1": 4.43, "-3": 6.29}, "formation_energy_with_fermi_level_in_mid_gap_eV": 0.75, "growth_for_these_energies": {"favours_the_defect": "most", "chemical_potentials_from_elements_at_0_K_eV": {"Bi": -1.56}, "in_equilibrium_with": ["the phases into which the crystal would decompose, in its place", "O₂ gas at 1000 K and 1 bar", "solid Bi₂O₃ from the Materials Project"]}, "opposite_growth": {"chemical_potentials_from_elements_at_0_K_eV": {"Bi": 0.0}, "in_equilibrium_with": ["the phases into which the crystal would decompose, in its place", "elemental Bi"], "adds_to_formation_energy_eV": 1.56}}, "structure": {"cell": {"a": 6.038, "b": 8.125, "c": 5.6}, "sites": [["Bi", "4c", 0.0409, 0.25, 0.4881], ["In", "4a", 0, 0, 0], ["O", "4c", 0.4548, 0.25, 0.6327], ["O", "8d", 0.1842, 0.5576, 0.6701]], "relaxed_in": "r²SCAN", "starting_structure": "a calculated one from the Materials Project"}, "ground_state": {"method": "r²SCAN", "program": "our DFT code", "energy_above_hull_meV_per_atom": 36, "magnetic_order": "none"}, "notes_on_the_results": {"notes": ["The perfect crystal gains by a distortion that a defect or a carrier set off in another calculation, so it is probably unstable at 0 K, and these numbers are for the undistorted form.", "Aligned by the mean electrostatic potential, HSE06's valence-band top lies 0.49 eV below r²SCAN's, and its conduction-band bottom 0.18 eV above r²SCAN's, whose gap is 3.02 eV with the supercell's settings. These values leave out spin–orbit coupling, which narrows the ground state's gap by 0.28 eV. Unless it is said below, a deep level stays put while those edges move, so its depth changes by that edge's shift.", "The level (+1/−1) takes more than one electron at once, but there the charge 0 lies 0.01 eV higher, so near that a negative U isn't shown. The level (−1/−3) takes more than one electron at once, but there the charge −2 lies 0.05 eV higher, so near that a negative U isn't shown.", "At a charge of −3, its 4 nearest O (at first 2.19 to 2.63 Å away) move by up to 0.4 Å outwards. At a charge of −1, its 4 nearest O (at first 2.19 to 2.63 Å away) move by up to 0.4 Å outwards. At a charge of +1, its 4 nearest O (at first 2.19 to 2.63 Å away) move by up to 0.3 Å outwards and 0.1 Å inwards.", "These energies put the crystal 36 meV per atom above its competing phases of other formulas, so it is taken as level with them, which narrows the chemical potentials' range or fixes them.", "At a charge of −1 the defect can capture an electron from the conduction-band bottom, which frees 2.72 eV. Its luminescence isn't settled, since its level (−1/−2) turns on whether one of its orbitals moves with a band edge, which is in doubt, so these numbers are only for information. The atoms then move, by 2.6 amu^½ Å in mass-weighted distance, and give 0.88 eV to phonons, so the emission peaks at 1.84 eV. Of that relaxation, 0.25 eV is the correction for the cell's size, mostly for the ions' polarisation beyond it. The motion and its forces are only those within the cell. By the forces that set off that motion, the phonons' mean energy is 61 meV, and so the Huang–Rhys factor is 14. That makes the band 0.55 eV wide at half its height in the cold, and 0.60 eV at 300 K. The two states' parabolas cross 0.96 eV up, which is the classical barrier to capture without light. Any error in HSE06's gap passes into these energies. This capture is at the level (−1/−2), 0.97 eV above the valence-band top and 2.72 eV below the conduction-band bottom. That isn't among the levels above, since the state at a charge of −2 misses being stable by 0.05 eV where it comes nearest. In that state, with one unpaired electron and 83% of the atoms' spin on five O and one Bi, its 4 nearest O (at first 2.19 to 2.63 Å away) move by up to 0.4 Å outwards.", "At a charge of −1 or above, the vacancy's holes can bond the anions around it in many ways. So further starting structures brought those anions together, or moved one towards the empty site. The most promising new structures, if any, were also relaxed in r²SCAN, and count where it finds them clearly lower. A still lower one isn't ruled out. Not every starting structure settled in the search for a distortion that traps a hole at a charge of −3, so a lower state at a charge of −2 may have been missed.", "These further numbers aren't settled. At a charge of −2 the search for a trapped hole found one that is bound by 0.98 eV, but without the hole that structure relaxes in PBEsol to 0.40 eV below the counted one at −3. The distortion that traps the hole costs 0.52 eV, so that its light would peak at 2.19 eV.", "These numbers aren't settled, and are only for information. With the Fermi level at the valence-band top, the formation energy came out at 3.62 eV at a charge of 0 and 5.41 eV at −2.", "O₂ is taken as no richer than at 1000 K and 1 bar, and all else is at 0 K. With the Fermi level less than 1.59 eV below the conduction-band bottom its energy is below zero, so it would form until it had pushed the Fermi level back.", "The remaining notes are on the crystal's structure and ground state.", "Another structure of this formula, one from the Materials Project in space group Pna2_1, lies 8 meV per atom below the crystal.", "Without spin–orbit coupling, a wide gap in r²SCAN of an oxide of Bi is typically within about 10% of the measured edge of absorption."]}, "run_times": {"this_property": ["Our DFT code, r²SCAN single point (20 atoms, 36 k-points): 11 s on 4 vCPUs (AMD EPYC).", "Our DFT code, HSE06 single point with band energies (20 atoms, 24 k-points, bands at 5 k-points): 87 s on 16 vCPUs (AMD EPYC).", "Our DFT code, r²SCAN single point with band energies (20 atoms, 90 k-points, bands at 4 k-points): 18 s on 4 vCPUs (AMD EPYC).", "Our DFT code, r²SCAN DFPT Γ-point phonons, permittivity and Born charges with their ground state (20 atoms, 36 k-points, further k-points of its own for the field's response): 50 s on 16 vCPUs (AMD EPYC).", "Our DFT code, r²SCAN DFPT Γ-point phonons with their ground state (20 atoms, 144 k-points): 83 s on 16 vCPUs (AMD EPYC).", "pydefect, finite-size charge corrections, 43 runs: 2 to 4 s each on 4 vCPUs, summing to 1.8 min.", "Its runs, timed or not, include those on the perfect crystal, and any on an element, but not those behind its hull of competing phases."]}}